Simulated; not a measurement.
{"formula": "NiPd2F9", "space_group": "P321", "property": "electric field gradients and quadrupole couplings", "method": {"name": "r²SCAN+U (U = 2.4 eV on Ni)", "program": "our DFT code", "known_error": "In our tests on 74 crystals, none a known magnet or with a U, 83 quadrupole couplings lay typically 10% from the measured ones, but small ones can be far off, and in four salts with nearly degenerate d orbitals Fe's Mössbauer splittings were mostly 1.6 to 3 times too large."}, "notes": ["The gradients are for atoms at rest. Vzz is the tensor's principal value of largest size. A coupling is the size of eQVzz/h, for the isotope's tabulated quadrupole moment Q (Stone, IAEA, INDC(NDS)-0833, 2021). A site's number counts its element's sites in the structure's order.", "The gradient at Ni is less sure than the known error says. In our repeats of gradients over 0.3 × 10²¹ V/m² that passed our other checks, our DFT code's and VASP's sizes differed by over a quarter at 17 of 48 sites of Ni and 12 of 44 of Ir, against 4% of all others.", "The remaining notes are on the crystal's structure and ground state.", "r²SCAN+U can choose the wrong magnetic order, or give one to a crystal that really has none."], "caution": "The crystal's structure or ground state is in some doubt; see the notes after the results.", "structure": {"cell": {"a": 5.001, "c": 7.136}, "sites": [["Ni", "1a", 0, 0, 0], ["Pd", "2d", "1/3", "2/3", 0.3355], ["F", "3f", 0.6404, 0, 0.5], ["F", "6g", 0.0436, 0.3317, 0.1761]], "relaxed_in": "r²SCAN+U (U = 2.4 eV on Ni)", "starting_structure": "a calculated one, made by putting other elements into a structure from the Materials Project or the Crystallography Open Database and relaxing it with the learned potential PET-OMat"}, "values": {"sites": {"Ni": {"Vzz_1e21_V_per_m2": -3.05, "asymmetry": 0.33, "Vzz_axis": "at 20° to its shortest bond (to F)", "isotope": "61Ni", "quadrupole_coupling_size_MHz": 11.9, "highest_NQR_line_MHz": 6.08}, "Pd": {"Vzz_1e21_V_per_m2": null}, "F1": {"Vzz_1e21_V_per_m2": 25.3, "asymmetry": 0.21}, "F2": {"Vzz_1e21_V_per_m2": 23.5, "asymmetry": 0.24}}}, "ground_state": {"method": "r²SCAN+U", "program": "our DFT code", "energy_above_hull_meV_per_atom": 85, "magnetic_order": "ferrimagnetic"}, "notes_on_the_results": {"notes": ["In 10²¹ V/m², Vzz comes out as −9.49 (asymmetry 0.17) at Pd. That isn't given as a value, since it's what is left of large parts that cancel, on which our codes have disagreed.", "By Löwdin's projections, Ni's d orbitals hold 8.09 electrons, and dxy + dx²−y² − (dxz + dyz)/2 − dz² is −0.04, with z along the axis of Vzz. These counts move charge from anions to cations, so they compare only between sites with like neighbours, and to about 0.03 electron. A positive imbalance makes Vzz more positive, but uneven p orbitals, which aren't counted, often outweigh it.", "The gradients are those of the magnetic state, whose order, uneven filling of the orbitals or slight distortion can give a site a gradient or an asymmetry that the structure's symmetry forbids. Where it makes a site's atoms differ, the largest is given. Vzz runs from +20.8 to +25.3 at F1 and from +20.3 to +23.5 at F2. An NQR line leaves out the hyperfine field of that order, which would split it.", "The remaining notes are on the crystal's structure and ground state.", "A distortion to a lower symmetry strains the crystal by up to 1.4% and shifts atoms by up to 0.07 Å, which is averaged out in the structure that is given.", "The electrons with a U may settle in several states, and this is the lowest that a search found in this cell.", "The crystal has moments on Pd, which has no U, and in our tests on such compounds so narrow a gap in r²SCAN+U was typically a seventh of HSE06's."]}, "run_times": {"this_property": ["Our DFT code, r²SCAN+U single point with electric field gradients (24 atoms, 400 k-points, spin-polarised): 4.8 min on 16 vCPUs (AMD EPYC).", "Our DFT code, r²SCAN+U single point (24 atoms, 400 k-points, spin-polarised): 4.9 min on 16 vCPUs (AMD EPYC).", "Together these used 2.6 vCPU-hours."]}}